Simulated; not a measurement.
{"formula": "Gd2Ag2SeS3", "space_group": "Cm", "property": "relaxed structure and formation energy", "method": {"name": "r²SCAN", "program": "dft", "known_error": "On compounds other than oxides and halides in our tests, it missed measured formation enthalpies by 0.06 eV per atom and volumes by 1.6% on average. Its competing phases and elements may have used any of our builds. Put on one zero, their energies agreed within 0.13 meV per atom in nine of ten, but about one magnetic run in fifty ended in another state."}, "notes": ["A learned potential took the relaxation's first steps, and DFT finished it. No distortion of lower symmetry was looked for, except any that an order of spins or orbitals brings, so the crystal may be unstable against one.", "The hull is built from a list of measured and predicted phases of these elements, in the same method. Most of those were relaxed by a learned potential and then loosely by DFT, which in a few left the potential's cell as it was.", "In our tests the cohesive energies of 22 transition metals missed by 0.4 eV per atom on average, and a compound carries its elements' errors in proportion.", "A label such as Gd1 counts that element's sites, in the structure's order.", "Our list of phases has no other structure of this formula, so none was compared.", "Its gap is called direct or indirect in the zone of the magnetic cell, which is twice as large as the crystal's primitive cell and folds its bands.", "The gap in r²SCAN is typically 20 to 30% too narrow, by our tests.", "r²SCAN can choose the wrong magnetic order, or give one to a crystal that really has none."], "values": {"formation_energy_eV_per_atom": -1.499, "energy_above_hull_meV_per_atom": 24, "cohesive_energy_eV_per_atom": 4.65, "band_gap_eV": 1.51, "gap_is_direct": true, "least_direct_gap_eV": 1.51, "density_g_per_cm3": 6.34, "volume_Å3_per_atom": 23.11, "magnetic_order": "antiferromagnetic", "kind_of_order_is_decided_in_this_method": true, "net_moment_μB_per_formula_unit": 0.0, "dimensions_of_bonding": 3, "is_polar": true, "nearest_neighbours_Å": {"Ag–S": 2.62, "Ag–Se": 2.68, "Gd–S": 2.77}, "neighbours": {"Ag": "3 S (2 at 2.62 and 1 at 2.63 Å), 1 Se at 2.68 Å and 4 Gd at 3.38 to 3.51 Å", "Gd1": "5 S (3 at 2.78 and 2 at 2.81 Å), 1 Se at 2.90 Å and 4 Ag (2 at 3.47 and 2 at 3.51 Å) [GdS₅Se octahedron, angles 82 to 97°]", "Gd2": "4 S (1 at 2.77, 2 at 2.79 and 1 at 2.80 Å), 2 Se at 2.90 Å and 4 Ag (2 at 3.38 and 2 at 3.50 Å) [GdS₄Se₂ octahedron, angles 85 to 97°]", "Se": "2 Ag at 2.68 Å and 3 Gd at 2.90 Å", "S1": "2 Ag at 2.62 Å and 3 Gd (1 at 2.77, 1 at 2.78 and 1 at 2.80 Å)", "S2": "2 Ag at 2.62 and 2.63 Å and 3 Gd (1 at 2.78, 1 at 2.79 and 1 at 2.81 Å)"}, "lowest_mixture_of_other_formulas": [{"formula": "Gd2S3", "space_group": "Pnma", "share_of_atoms": 0.625, "formation_energy_eV_per_atom": -2.356, "structure_is_from": "the Materials Project"}, {"formula": "Ag2Se", "space_group": "P2_12_12_1", "share_of_atoms": 0.375, "formation_energy_eV_per_atom": -0.132, "structure_is_from": "the Materials Project"}], "energy_above_that_mixture_meV_per_atom": 24}, "structure": {"cell": {"a": 9.518, "b": 9.276, "c": 4.189, "beta": 90.95}, "sites": [["Ag", "4b", 0, 0.2504, 0], ["Gd", "2a", 0.2549, 0, 0.2551], ["Gd", "2a", 0.7401, 0, 0.7887], ["Se", "2a", 0.9508, 0, 0.2967], ["S", "2a", 0.5471, 0, 0.2756], ["S", "4b", 0.2483, 0.1999, 0.7597]], "relaxed_in": "r²SCAN", "before_relaxation": {"source": "a calculated one from the Open Quantum Materials Database", "space_group": "Cm", "cell": {"a": 9.523, "b": 9.269, "c": 4.208, "beta": 91.12}, "sites": [["Ag", "4b", 0, 0.2494, 0], ["Gd", "2a", 0.2554, 0, 0.2454], ["Gd", "2a", 0.74, 0, 0.8008], ["Se", "2a", 0.9514, 0, 0.3062], ["S", "2a", 0.5471, 0, 0.2808], ["S", "4b", 0.248, 0.2, 0.7543]]}}, "notes_on_the_results": {"notes": ["Through its 1 Se and 3 S, Ag shares edges with 4 Gd, and corners with 4 Ag (Ag–S/Se–Ag 120 to 130°) and 4 Gd. Through its 1 Se and 5 S, Gd1 shares edges with 4 Ag and 2 Gd, and corners with 4 Ag and 8 Gd (Gd–S/Se–Gd 129 to 138°). Through its 2 Se and 4 S, Gd2 shares edges with 4 Ag and 2 Gd, and corners with 4 Ag and 8 Gd (Gd–S/Se–Gd 129 to 138°).", "The formation energy is relative to fcc Ag, ferromagnetic hcp Gd, trigonal Se and orthorhombic S₈."]}, "run_times": {"relaxation_and_ground_state": ["The learned potential PET-OMat, first guess at the structure, which DFT may not use (8 atoms): 6 s on 4 vCPUs (AMD EPYC).", "r²SCAN single point, 15 runs (spin-polarised): from 15 s (8 atoms, 48 k-points, light settings) to 51 s (8 atoms, 192 k-points) on 4 vCPUs (Intel Xeon), summing to 8.2 min.", "r²SCAN single point, 4 runs (16 atoms, spin-polarised): from 21 s (32 k-points, light settings) to 51 s (96 k-points) on 16 vCPUs, summing to 2.0 min.", "r²SCAN relaxation (8 atoms, 48 k-points, spin-polarised, 6 steps): 22 s on 16 vCPUs (Intel Xeon).", "r²SCAN single point with band energies, 2 runs (16 atoms, 96 k-points, spin-polarised): 28 s (bands at 5 k-points) and 91 s (bands at 76 k-points) on 16 vCPUs (Intel Xeon).", "Together these used 1.7 vCPU-hours."]}}